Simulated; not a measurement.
{"subject": "A step of wet etching: the Ge–Ge bond of Ge(GeH₃)₂(OH)–GeH₃, attacked in water by water, helped by H₃PO₄, with 3 further water molecules", "context": "The cluster is a free molecule that stands for one site of germanium, with no lattice to hold it. The etchant is met in hot phosphoric acid. Clusters and etchants are crossed systematically, so this needn't be a workable etch, and one step's rate isn't a film's etch rate.", "cluster_smiles": "[OH][Ge:1]([GeH3])([GeH3])[GeH3:2]", "etchant_smiles": "[OH2:3].OP(O)(O)=O", "numbered_atoms": "1 is the centre, 2 leaves it, and 3 or an atom like it attacks. Protons on N, O, S and halogens are free to move, so the names are of the starting forms.", "total_charge": 0, "method": {"search": "A learned potential (OrbMol-v2), with a correction for the solvent that we fitted to DFT, searched at random for the complexes, intermediates and saddles, with protons passing directly or by way of the other molecules. It kept only paths on which the named etchant breaks the named bond, though a water may bind the centre too, and which leave the cluster's other bonds whole. So an attack by another of the molecules, on another bond or on a capping group may be faster. Most of that search ran on a quicker network that we taught to copy the potential, which then refined the lowest. All structures are closed shells, so no path by way of radicals, or of the solid's own electrons and holes, was searched.", "structures_and_vibrations": "B3LYP-D4 in PySCF, in a C-PCM continuum of water with SMD's radii (but at least 2 Å for metals), then converged the lowest candidates, followed each saddle downhill to both its ends by relaxations in short steps, and gave the vibrations, by differences of its forces. Its basis is def2-SVP on H to F, and def2-TZVP on heavier atoms without the main groups' f functions, with diffuse functions on N, chalcogens and halogens. Every structure, vibration and energy here is from DFT or beyond. ", "energies": "Final energies are single points by PySCF, in the def2-TZVPD basis with density fitting, in SMD's continuum of water at 25 °C, with SMD18's radii for Br and I and at least 2 Å for each metal. Elements past Kr have def2's scalar-relativistic core potentials, and there is no other relativity, no spin–orbit coupling and no counterpoise correction. The second continuum is C-PCM, with 1.2 times the van der Waals radii (1.32 Å for H, and at least 2.4 Å for metals) and no surface tensions. The values in a vacuum are on the same structures. There most ions with two or more negative charges don't bind their last electrons, which only the basis holds in. CCSD(T) is a composite estimate of its basis limit in a vacuum, with ωB97M-V's solvation energy added: Hartree–Fock in quadruple zeta, MP2's correlation extrapolated from triple and quadruple zeta (both by PySCF), and Psi4's DLPNO-CCSD(T) less its local MP2 in triple zeta, with its normal cut-offs, but for a tight one on pairs and looser ones on triples. The bases are jun-cc-pV(n+d)Z for H, B to F and Al to Cl, cc-pwCVnZ for the d block, and aug-cc-pwCVnZ less its highest diffuse shell for the heavier p block, with core potentials from Cu on. The d block's outer cores and the heavier p block's d shells are correlated, and other cores are frozen. On 14 small reactions of ours, the local approximation was 0.014 eV (0.6% of their mean size) from canonical CCSD(T) on average, and at most 0.04 eV (3%), and bound every complex a little too weakly.", "charges_and_bond_orders": "Charges, Wiberg's bond orders (both in intrinsic atomic orbitals) and frontier levels are ωB97M-V's in SMD. Atoms are numbered by their lines in that point's own structure, and angles are in degrees.", "free_energies": "A free energy adds to each method's energy the zero-point and thermal terms of a rigid rotor and harmonic oscillator, with Grimme's free-rotor entropy for soft modes, at 1 mol/L. Each state is the lowest arrangement that was found for it, with no symmetry number or entropy of conformers, so values are for one bond. Changes of conformer and of hydrogen bonds, the moves of protons away from an intermediate's centre or within the reactants' and products' complexes, and a metal's uptake of water are all taken to be fast.", "barriers_and_rates": "The barrier is the largest rise in free energy along the path, from the separate reactants, their complex, or any intermediate that is reached before that rise's top. B3LYP-D4, with estimated thermal terms, judges which minima off the path are so reached. But where such a minimum seemed deep enough to raise the barrier, and its way in lay within about 30 kJ/mol of that top, ωB97M-V at 25 °C settles it for all methods. Every method's barrier is along the path that is lowest by ωB97M-V, which needn't be its own lowest. Rates are Eyring's, with no tunnelling or recrossing. The continuum is that of pure water at 25 °C at every temperature, which is a rough stand-in for a hot or concentrated bath, and its own entropy is counted in the energy. Bringing molecules together costs a gas's entropy here, so a barrier from the separate reactants probably grows too fast with temperature, by roughly 15 kJ/mol in 100 K, and these rates give no reliable activation energy."}, "known_errors": "These calculations missed their check against measurements, in every method. On 31 measured rates of molecules in water, ωB97M-V's barriers are 13 kJ/mol (17%) off on average, which is over a hundredfold in rate. It orders 49 of 53 clearly different pairs of molecules' rates rightly, but its differences are about as far off as the measured ones are large. Against 19 etch rates of Si, Ge and their compounds, each taken as one site's barrier, it's 27 kJ/mol (30%) off, and orders only 16 of 21 clear pairs rightly, so it doesn't predict selectivities. Its 22 activation energies are 30 kJ/mol (51%) too low on average. No molecule tested an oxidation, fluoride's attack on Si, or any bond of Si or Ge but Si–O, and nothing tested HfO₂, ZrO₂, a low-k film or any III–V compound but AlN. For bonds of Ge, ωB97M-V rightly makes SiGe slower than Si in TMAH, but with a barrier 40 kJ/mol (46%) too high. That of Ge in H₂O₂ is 57 (83%) too high, which wrongly makes it slower than Si there, though it really etches far faster. Water's own path also runs in such a bath, so a barrier above water's doesn't mean that this etchant slows the step. In our own tests, three new searches in place of the one, with an earlier and less thorough way of following them up, moved 102 barriers by 4 kJ/mol (6%) on average, 13 of them by over 10, and by at most 26. Converging and vibrating the structures again in a triple-zeta basis on every atom moved 21 smaller cases' barriers by 1.2 kJ/mol (1.4%) on average, and by at most 4. The forces leave out the grid's response. Adding it, on a finer grid, moved 34 structures' free energies by 0.3 kJ/mol on average (0.4% of a typical barrier), and by at most 3.", "separate_reactants": {"about": "The zero of every level is the cluster alone at 1 mol/L, and the etchant together with its waters at 1 mol/L, each in the continuum.", "cluster": {"centre": "Ge2", "centre's_charge": 0.46, "centre's_neighbours": [{"atoms": "Ge2–Ge5", "group": "GeH₃, which leaves", "length_ang": 2.448, "bond_order": 0.95, "charge": 0.26}, {"atoms": "Ge2–O1", "group": "OH", "length_ang": 1.853, "bond_order": 0.73, "charge": -0.89, "hydrogen_bonds_accepted": 0, "angle_from_the_leaving_atom": 108}, {"atoms": "Ge2–Ge3", "group": "GeH₃", "length_ang": 2.44, "bond_order": 0.97, "charge": 0.28, "angle_from_the_leaving_atom": 113}, {"atoms": "Ge2–Ge4", "group": "GeH₃", "length_ang": 2.448, "bond_order": 0.95, "charge": 0.26, "angle_from_the_leaving_atom": 112}], "highest_filled_eV": -8.948, "lowest_empty_eV": 0.971}, "etchant_with_its_waters": {"molecules": "H₃PO₄ + 4 H₂O", "highest_filled_eV": -11.133}}, "mechanism": "direct: no adduct of the new group was found to lie on the path", "lowest_path_found": [{"point": "the reactants' complex", "molecules": "Ge₄H₁₁O⁺ + H₂PO₄⁻ + 4 H₂O", "free_energy_at_25_C_kJ_per_mol": {"ωB97M-V": 22.8, "PBE0-D3(BJ)": 16.8, "r²SCAN-D4": 18.8, "LC-ωPBE-D3(BJ)": 19.3, "ωB97M-V in C-PCM": 38.6}, "energy_without_thermal_terms_by_ωB97M-V_kJ_per_mol": -45.7, "centre": "Ge2", "centre's_charge": 0.4, "centre's_neighbours": [{"atoms": "Ge2–Ge5", "group": "GeH₃, which leaves", "length_ang": 2.441, "bond_order": 0.97, "charge": 0.31}, {"atoms": "Ge2–O1", "group": "OH₂", "length_ang": 1.935, "bond_order": 0.59, "charge": -0.69, "hydrogen_bonds_accepted": 0, "angle_from_the_leaving_atom": 101}, {"atoms": "Ge2–Ge3", "group": "GeH₃", "length_ang": 2.447, "bond_order": 0.96, "charge": 0.29, "angle_from_the_leaving_atom": 115}, {"atoms": "Ge2–Ge4", "group": "GeH₃", "length_ang": 2.442, "bond_order": 0.97, "charge": 0.3, "angle_from_the_leaving_atom": 116}]}, {"point": "saddle 1", "what": "Between the two ends of its descents, Ge2–O13 forms, Ge2–Ge5 breaks, H29 moves from O13 to O10 and H33 moves from O11 to O1.", "unstable_mode_per_cm": "52i", "that_mode_mostly_changes": ["Ge2–Ge5"], "free_energy_at_25_C_kJ_per_mol": {"ωB97M-V": 144.3, "PBE0-D3(BJ)": 141.3, "r²SCAN-D4": 140.1, "LC-ωPBE-D3(BJ)": 155.4, "ωB97M-V in C-PCM": 151.6}, "energy_without_thermal_terms_by_ωB97M-V_kJ_per_mol": 91.8, "centre": "Ge2", "centre's_charge": 0.81, "centre's_neighbours": [{"atoms": "Ge2–Ge5", "group": "GeH₃, which leaves", "length_ang": 3.421, "bond_order": 0.16, "charge": -0.36}, {"atoms": "Ge2–O1", "group": "OH₂", "length_ang": 1.957, "bond_order": 0.52, "charge": -0.68, "hydrogen_bonds_accepted": 0, "angle_from_the_leaving_atom": 70}, {"atoms": "Ge2–Ge3", "group": "GeH₃", "length_ang": 2.444, "bond_order": 0.94, "charge": 0.32, "angle_from_the_leaving_atom": 82}, {"atoms": "Ge2–Ge4", "group": "GeH₃", "length_ang": 2.444, "bond_order": 0.94, "charge": 0.31, "angle_from_the_leaving_atom": 80}, {"atoms": "Ge2–O13", "group": "OH", "length_ang": 1.849, "bond_order": 0.71, "charge": -0.81, "hydrogen_bonds_accepted": 1, "angle_from_the_leaving_atom": 162}], "other_changing_bonds": [{"atoms": "O1–H33", "length_ang": 1.039, "bond_order": 0.62}, {"atoms": "O10–H29", "length_ang": 1.039, "bond_order": 0.62}, {"atoms": "O11–H33", "length_ang": 1.48, "bond_order": 0.2}, {"atoms": "O13–H29", "length_ang": 1.484, "bond_order": 0.21}]}, {"point": "intermediate 1", "what": "an intermediate with the bond broken and a new group on the centre", "molecules": "Ge₃H₉O₂⁺ + H₂PO₄⁻ + GeH₃⁻ + H₃O⁺ + 2 H₂O", "free_energy_at_25_C_kJ_per_mol": {"ωB97M-V": 143.6, "PBE0-D3(BJ)": 133.3, "r²SCAN-D4": 127.5, "LC-ωPBE-D3(BJ)": 151.5, "ωB97M-V in C-PCM": 163.1}, "energy_without_thermal_terms_by_ωB97M-V_kJ_per_mol": 87.6, "centre": "Ge2", "centre's_charge": 0.88, "centre's_neighbours": [{"atoms": "Ge2–Ge5", "group": "GeH₃, which leaves", "length_ang": 4.245, "bond_order": 0, "charge": -0.27}, {"atoms": "Ge2–O1", "group": "OH", "length_ang": 1.858, "bond_order": 0.68, "charge": -0.79, "hydrogen_bonds_accepted": 2, "angle_from_the_leaving_atom": 92}, {"atoms": "Ge2–Ge3", "group": "GeH₃", "length_ang": 2.449, "bond_order": 0.94, "charge": 0.31, "angle_from_the_leaving_atom": 68}, {"atoms": "Ge2–Ge4", "group": "GeH₃", "length_ang": 2.45, "bond_order": 0.94, "charge": 0.31, "angle_from_the_leaving_atom": 144}, {"atoms": "Ge2–O13", "group": "OH₂", "length_ang": 1.883, "bond_order": 0.63, "charge": -0.69, "hydrogen_bonds_accepted": 0, "angle_from_the_leaving_atom": 43}]}, {"point": "saddle 2", "what": "Between the two ends of its descents, H29 moves from O13 to O10, H33 moves from O11 to O1 and H34 moves from O1 to Ge5.", "unstable_mode_per_cm": "502i", "that_mode_mostly_changes": ["O1–H33", "O11–H33"], "free_energy_at_25_C_kJ_per_mol": {"ωB97M-V": 139.2, "PBE0-D3(BJ)": 131.8, "r²SCAN-D4": 124.6, "LC-ωPBE-D3(BJ)": 147.8, "ωB97M-V in C-PCM": 147.4}, "energy_without_thermal_terms_by_ωB97M-V_kJ_per_mol": 101.1, "note": "By ωB97M-V, with the thermal terms, it lies under a neighbouring minimum, and so is no barrier from that side.", "centre": "Ge2", "centre's_charge": 0.88, "centre's_neighbours": [{"atoms": "Ge2–Ge5", "group": "GeH₃, which leaves", "length_ang": 4.187, "bond_order": 0, "charge": -0.38}, {"atoms": "Ge2–O1", "group": "OH", "length_ang": 1.883, "bond_order": 0.62, "charge": -0.75, "hydrogen_bonds_accepted": 2, "angle_from_the_leaving_atom": 48}, {"atoms": "Ge2–Ge3", "group": "GeH₃", "length_ang": 2.445, "bond_order": 0.94, "charge": 0.29, "angle_from_the_leaving_atom": 79}, {"atoms": "Ge2–Ge4", "group": "GeH₃", "length_ang": 2.441, "bond_order": 0.94, "charge": 0.3, "angle_from_the_leaving_atom": 92}, {"atoms": "Ge2–O13", "group": "OH", "length_ang": 1.834, "bond_order": 0.75, "charge": -0.8, "hydrogen_bonds_accepted": 1, "angle_from_the_leaving_atom": 146}], "other_changing_bonds": [{"atoms": "O1–H33", "length_ang": 1.288, "bond_order": 0.35}, {"atoms": "O1–H34", "length_ang": 1.025, "bond_order": 0.67}, {"atoms": "O10–H29", "length_ang": 1.052, "bond_order": 0.61}, {"atoms": "O11–H33", "length_ang": 1.141, "bond_order": 0.48}, {"atoms": "O13–H29", "length_ang": 1.461, "bond_order": 0.22}], "other_imaginary_modes_counted_as_real_per_cm": ["11i"]}, {"point": "the products' complex", "molecules": "Ge₃H₈O₂ + H₃PO₄ + GeH₄ + 3 H₂O", "free_energy_at_25_C_kJ_per_mol": {"ωB97M-V": 15.1, "PBE0-D3(BJ)": 21.6, "r²SCAN-D4": 13.7, "LC-ωPBE-D3(BJ)": 14.3, "ωB97M-V in C-PCM": 33.4}, "energy_without_thermal_terms_by_ωB97M-V_kJ_per_mol": -39.2, "centre": "Ge2", "centre's_charge": 0.89, "centre's_neighbours": [{"atoms": "Ge2–Ge5", "group": "GeH₄, which leaves", "length_ang": 5.207, "bond_order": 0, "charge": 0.39}, {"atoms": "Ge2–O1", "group": "OH", "length_ang": 1.839, "bond_order": 0.72, "charge": -0.82, "hydrogen_bonds_accepted": 1}, {"atoms": "Ge2–Ge3", "group": "GeH₃", "length_ang": 2.444, "bond_order": 0.94, "charge": 0.29}, {"atoms": "Ge2–Ge4", "group": "GeH₃", "length_ang": 2.44, "bond_order": 0.95, "charge": 0.29}, {"atoms": "Ge2–O13", "group": "OH", "length_ang": 1.853, "bond_order": 0.7, "charge": -0.81, "hydrogen_bonds_accepted": 1}]}], "barrier": {"at_25_C_kJ_per_mol": {"ωB97M-V": 144.3, "PBE0-D3(BJ)": 141.3, "r²SCAN-D4": 140.1, "LC-ωPBE-D3(BJ)": 155.4, "ωB97M-V in C-PCM": 163.1}, "range_over_the_methods_kJ_per_mol": 23.0, "that_range_as_percent_of_ωB97M-V's_barrier": 16, "by_ωB97M-V_it_runs": "from the separate reactants to saddle 1", "its_parts_by_ωB97M-V_kJ_per_mol": {"energy_in_a_vacuum": 102.3, "the_continuum": -10.5, "zero_point_energy": -3.2, "thermal_enthalpy": 0.6, "minus_T_times_entropy": 55.1}, "the_same_rise_by_the_structures'_B3LYP-D4_kJ_per_mol": 144.4}, "rates": [{"celsius": 25, "barrier_by_ωB97M-V_kJ_per_mol": 144.3, "log10_of_the_rate_per_second_with_1_mol_per_L_of_etchant": {"ωB97M-V": -12.5, "PBE0-D3(BJ)": -12.0, "r²SCAN-D4": -11.8, "LC-ωPBE-D3(BJ)": -14.4, "ωB97M-V in C-PCM": -15.8}, "log10_of_the_dilute_rate_constant_from_the_separate_reactants_by_ωB97M-V_L_per_mol_s": -12.5}, {"celsius": 80, "barrier_by_ωB97M-V_kJ_per_mol": 155.3, "log10_of_the_rate_per_second_with_1_mol_per_L_of_etchant": {"ωB97M-V": -10.1, "PBE0-D3(BJ)": -9.6, "r²SCAN-D4": -9.5, "LC-ωPBE-D3(BJ)": -11.7, "ωB97M-V in C-PCM": -13.0}}, {"celsius": 160, "barrier_by_ωB97M-V_kJ_per_mol": 172.3, "log10_of_the_rate_per_second_with_1_mol_per_L_of_etchant": {"ωB97M-V": -7.8, "PBE0-D3(BJ)": -7.3, "r²SCAN-D4": -7.2, "LC-ωPBE-D3(BJ)": -9.0, "ωB97M-V in C-PCM": -10.2}}], "another_path": {"mechanism": "direct: no adduct of the new group was found to lie on the path", "points": ["the reactants' complex", {"point": "saddle 3", "what": "Between the two ends of its descents, Ge2–O13 forms, Ge2–Ge5 breaks and H29 moves from O13 to O10.", "unstable_mode_per_cm": "31i", "that_mode_mostly_changes": ["Ge2–Ge5"], "free_energy_at_25_C_kJ_per_mol": {"ωB97M-V": 150.7, "PBE0-D3(BJ)": 142.7, "r²SCAN-D4": 141.6, "LC-ωPBE-D3(BJ)": 160.2, "ωB97M-V in C-PCM": 158.8}, "energy_without_thermal_terms_by_ωB97M-V_kJ_per_mol": 89.7, "centre": "Ge2", "centre's_charge": 0.85, "centre's_neighbours": [{"atoms": "Ge2–Ge5", "group": "GeH₃, which leaves", "length_ang": 3.514, "bond_order": 0.12, "charge": -0.39}, {"atoms": "Ge2–O1", "group": "OH", "length_ang": 1.873, "bond_order": 0.63, "charge": -0.78, "hydrogen_bonds_accepted": 2, "angle_from_the_leaving_atom": 71}, {"atoms": "Ge2–Ge3", "group": "GeH₃", "length_ang": 2.446, "bond_order": 0.94, "charge": 0.28, "angle_from_the_leaving_atom": 81}, {"atoms": "Ge2–Ge4", "group": "GeH₃", "length_ang": 2.44, "bond_order": 0.94, "charge": 0.29, "angle_from_the_leaving_atom": 79}, {"atoms": "Ge2–O13", "group": "OH", "length_ang": 1.856, "bond_order": 0.69, "charge": -0.8, "hydrogen_bonds_accepted": 1, "angle_from_the_leaving_atom": 168}], "other_changing_bonds": [{"atoms": "O10–H29", "length_ang": 1.057, "bond_order": 0.6}, {"atoms": "O13–H29", "length_ang": 1.435, "bond_order": 0.23}]}, {"point": "intermediate 2", "what": "an intermediate with the bond broken and a new group on the centre", "molecules": "Ge₃H₈O₂ + H₃PO₄ + GeH₃⁻ + H₃O⁺ + 2 H₂O", "free_energy_at_25_C_kJ_per_mol": {"ωB97M-V": 146.1, "PBE0-D3(BJ)": 138.1, "r²SCAN-D4": 132.8, "LC-ωPBE-D3(BJ)": 154.6, "ωB97M-V in C-PCM": 166.2}, "energy_without_thermal_terms_by_ωB97M-V_kJ_per_mol": 87.7, "centre": "Ge2", "centre's_charge": 0.89, "centre's_neighbours": [{"atoms": "Ge2–Ge5", "group": "GeH₃, which leaves", "length_ang": 4.4, "bond_order": 0, "charge": -0.34}, {"atoms": "Ge2–O1", "group": "OH", "length_ang": 1.882, "bond_order": 0.63, "charge": -0.78, "hydrogen_bonds_accepted": 2, "angle_from_the_leaving_atom": 87}, {"atoms": "Ge2–Ge3", "group": "GeH₃", "length_ang": 2.45, "bond_order": 0.94, "charge": 0.29, "angle_from_the_leaving_atom": 68}, {"atoms": "Ge2–Ge4", "group": "GeH₃", "length_ang": 2.445, "bond_order": 0.94, "charge": 0.3, "angle_from_the_leaving_atom": 153}, {"atoms": "Ge2–O13", "group": "OH", "length_ang": 1.832, "bond_order": 0.74, "charge": -0.79, "hydrogen_bonds_accepted": 1, "angle_from_the_leaving_atom": 49}]}, {"point": "saddle 4", "what": "Between the two ends of its descents, H29 moves from O10 to O13.", "unstable_mode_per_cm": "506i", "that_mode_mostly_changes": ["O10–H29", "O13–H29"], "free_energy_at_25_C_kJ_per_mol": {"ωB97M-V": 149.4, "PBE0-D3(BJ)": 138.5, "r²SCAN-D4": 133.8, "LC-ωPBE-D3(BJ)": 157.3, "ωB97M-V in C-PCM": 167.2}, "energy_without_thermal_terms_by_ωB97M-V_kJ_per_mol": 100.5, "centre": "Ge2", "centre's_charge": 0.88, "centre's_neighbours": [{"atoms": "Ge2–Ge5", "group": "GeH₃, which leaves", "length_ang": 4.142, "bond_order": 0, "charge": -0.39}, {"atoms": "Ge2–O1", "group": "OH", "length_ang": 1.844, "bond_order": 0.69, "charge": -0.79, "hydrogen_bonds_accepted": 2, "angle_from_the_leaving_atom": 50}, {"atoms": "Ge2–Ge3", "group": "GeH₃", "length_ang": 2.446, "bond_order": 0.94, "charge": 0.3, "angle_from_the_leaving_atom": 102}, {"atoms": "Ge2–Ge4", "group": "GeH₃", "length_ang": 2.444, "bond_order": 0.94, "charge": 0.3, "angle_from_the_leaving_atom": 74}, {"atoms": "Ge2–O13", "group": "OH₂", "length_ang": 1.876, "bond_order": 0.66, "charge": -0.72, "hydrogen_bonds_accepted": 0, "angle_from_the_leaving_atom": 145}], "other_changing_bonds": [{"atoms": "O10–H29", "length_ang": 1.239, "bond_order": 0.39}, {"atoms": "O13–H29", "length_ang": 1.171, "bond_order": 0.45}], "other_imaginary_modes_counted_as_real_per_cm": ["5i"]}, "intermediate 1", "saddle 2", "the products' complex"], "barrier_at_25_C_kJ_per_mol": {"ωB97M-V": 150.7, "PBE0-D3(BJ)": 142.7, "r²SCAN-D4": 141.6, "LC-ωPBE-D3(BJ)": 160.2, "ωB97M-V in C-PCM": 167.2}}, "net_reaction": {"about": "That bond's reaction with the neutral reagent, between separate molecules in the continuum with no explicit water, each at 1 mol/L but for water, which is pure. Against eight measured equilibria, ωB97M-V's net reactions are 28 kJ/mol (109%) too favourable for the four in which HF replaces a borate's OH, and 6 (47%) off on average for the rest.", "smiles": "O + [OH][Ge]([GeH3])([GeH3])[GeH3] >> [GeH4] + [OH][Ge]([OH])([GeH3])[GeH3]", "free_energy_at_25_C_kJ_per_mol": {"ωB97M-V": -13.0, "PBE0-D3(BJ)": 0.5, "r²SCAN-D4": -11.3, "LC-ωPBE-D3(BJ)": -7.6, "CCSD(T)": -5.7, "ωB97M-V in C-PCM": -12.5}, "energy_without_thermal_terms_by_ωB97M-V_kJ_per_mol": 6.0}, "starts_in_the_search": 9120, "series": ["Ge–GeH₃, with OH or GeH₃ on the centre, in which what changes is the number of GeH₃ groups on the centre", "Ge(OH)–GeH₃, with SiH₃ or GeH₃ on the centre, in which what changes is the number of GeH₃ groups on the centre", "M(OH) with three M′H₃ groups, one of which leaves, in which what changes is the elements M and M′", "Ge(GeH₃)₂(OH)–GeH₃ with each etchant"], "structures_ang": {"the separate cluster": ["O 1.808 0.984 -0.810", "Ge 0.306 0.133 -0.140", "Ge 0.783 -2.222 -0.567", "Ge 0.159 0.662 2.246", "Ge -1.631 0.958 -1.389", "H 1.740 1.945 -0.694", "H 2.061 -2.662 0.175", "H -0.398 -3.080 -0.070", "H 0.976 -2.472 -2.077", "H 1.419 0.174 2.992", "H 0.029 2.186 2.452", "H -1.077 -0.023 2.864", "H -1.779 2.484 -1.209", "H -2.918 0.277 -0.878", "H -1.479 0.656 -2.895"], "the reactants' complex": ["O -0.916 1.674 0.582", "Ge -2.395 0.656 -0.140", "Ge -2.782 -1.184 1.426", "Ge -1.528 -0.029 -2.318", "Ge -4.152 2.350 -0.179", "O 2.226 0.579 -2.205", "O 0.821 -0.531 2.609", "P 1.584 -0.578 1.322", "O 1.256 -1.961 0.599", "O 3.136 -0.622 1.667", "O 1.323 0.565 0.347", "O -0.736 1.576 3.148", "O 4.689 -1.512 -0.265", "O 2.470 -2.060 -1.788", "H -0.947 1.760 1.599", "H -1.705 -2.270 1.272", "H -4.160 -1.786 1.083", "H -2.803 -0.665 2.874", "H -0.569 -1.220 -2.162", "H -0.794 1.152 -2.982", "H -2.725 -0.443 -3.194", "H -3.747 3.506 -1.113", "H -5.450 1.702 -0.693", "H -4.377 2.895 1.244", "H 1.878 0.643 -1.278", "H 1.503 0.895 -2.768", "H -0.118 0.798 3.050", "H 1.653 -2.055 -0.314", "H 3.746 -0.911 0.918", "H -0.196 2.291 3.519", "H 0.012 1.221 0.419", "H 5.202 -0.820 -0.710", "H 4.015 -1.798 -0.925", "H 2.333 -1.140 -2.141", "H 2.252 -2.678 -2.502"], "saddle 1": ["O -0.885 -1.002 -0.041", "Ge 0.664 -0.813 1.140", "Ge 1.336 -3.101 1.676", "Ge 0.363 1.210 2.478", "Ge -2.102 -1.692 2.951", "O 1.630 -2.107 -2.233", "O -0.165 1.733 -3.451", "P -0.345 2.036 -1.925", "O -0.746 3.546 -1.948", "O 1.048 1.983 -1.215", "O -1.357 1.142 -1.274", "O -0.927 4.620 0.411", "O 1.754 -0.233 -0.237", "O 0.033 -0.759 -4.048", "H -0.092 0.738 -3.683", "H 1.105 -3.362 3.170", "H 2.826 -3.252 1.320", "H 0.481 -4.042 0.812", "H 0.256 0.822 3.959", "H 1.571 2.134 2.244", "H -0.931 1.888 2.001", "H -1.327 -1.893 4.324", "H -3.219 -0.712 3.522", "H -2.966 -3.027 3.041", "H 2.454 -2.436 -2.627", "H 1.200 -2.893 -1.858", "H -0.868 3.907 1.070", "H -0.812 3.983 -1.032", "H 1.342 1.064 -0.830", "H 0.584 -1.260 -3.399", "H -0.170 5.197 0.604", "H 1.816 -0.906 -0.957", "H -1.103 -0.124 -0.552", "H -1.609 -1.201 0.615", "H -0.838 -1.187 -4.028"], "intermediate 1": ["O -1.710 0.471 0.727", "Ge -0.386 0.534 2.028", "Ge -0.589 -1.425 3.486", "Ge -0.064 2.869 2.694", "Ge 1.561 -2.861 0.383", "O 1.988 -0.790 -2.559", "O -0.776 1.436 -3.103", "P -0.125 2.170 -1.957", "O 0.364 3.612 -2.440", "O 1.079 1.503 -1.332", "O -1.202 2.532 -0.847", "O -1.648 -1.777 -0.883", "O 1.052 0.191 0.862", "O -0.526 -1.072 -3.073", "H 0.481 -1.116 -2.905", "H 0.791 -1.726 4.085", "H -1.107 -2.602 2.649", "H -1.592 -1.057 4.593", "H 0.783 3.561 1.617", "H -1.450 3.522 2.808", "H 0.657 2.889 4.052", "H 0.230 -3.672 0.051", "H 2.414 -3.401 -0.845", "H 2.125 -3.846 1.484", "H 1.795 0.068 -2.107", "H 2.272 -1.392 -1.850", "H -1.661 -0.983 -0.295", "H -0.265 4.080 -3.015", "H 1.053 0.727 -0.017", "H -0.981 -1.382 -2.200", "H -1.043 -2.407 -0.448", "H 1.267 -0.860 0.666", "H -1.487 1.750 -0.286", "H -2.604 0.499 1.107", "H -0.695 -0.046 -3.129"], "saddle 2": ["O -0.685 -0.537 0.448", "Ge 1.134 -0.707 0.902", "Ge 1.493 -3.103 1.226", "Ge 1.632 1.090 2.477", "Ge -2.355 -1.760 2.962", "O 1.499 -2.108 -2.522", "O -1.181 0.957 -2.954", "P -0.665 1.929 -1.851", "O -1.077 3.325 -2.358", "O 0.884 1.887 -1.759", "O -1.303 1.612 -0.495", "O -0.238 5.370 -1.104", "O 1.865 -0.164 -0.691", "O -1.167 -1.487 -2.095", "H -1.101 -1.322 -1.123", "H 1.083 -3.466 2.662", "H 2.980 -3.421 0.996", "H 0.618 -3.856 0.210", "H 1.178 2.416 1.843", "H 0.855 0.823 3.776", "H 3.144 1.120 2.757", "H -1.648 -1.685 4.393", "H -3.791 -1.295 3.484", "H -2.670 -3.324 3.039", "H 1.730 -2.974 -2.151", "H 0.518 -2.059 -2.463", "H -0.344 5.258 -0.145", "H -0.722 4.144 -1.836", "H 1.307 1.039 -1.303", "H -1.962 -2.025 -2.233", "H 0.716 5.501 -1.236", "H 1.817 -0.886 -1.378", "H -1.040 0.615 -0.005", "H -1.286 -0.882 1.203", "H -1.218 -0.027 -2.677"], "the products' complex": ["O -0.938 -1.462 0.873", "Ge 0.805 -1.309 1.440", "Ge 1.873 -3.494 1.193", "Ge 0.674 0.013 3.487", "Ge 1.914 -0.948 -3.635", "O -2.013 2.632 2.281", "O -1.402 0.289 -2.268", "P -1.337 1.276 -1.157", "O -2.088 2.593 -1.512", "O 0.124 1.725 -0.779", "O -2.008 0.744 0.175", "O -2.052 4.445 0.262", "O 1.575 -0.169 0.198", "O -1.122 -2.377 -1.668", "H -0.242 -2.655 -1.965", "H 3.372 -3.363 1.506", "H 1.672 -3.968 -0.258", "H 1.212 -4.481 2.170", "H -0.693 -0.229 4.145", "H 1.804 -0.408 4.441", "H 0.831 1.498 3.115", "H 3.175 -1.287 -4.450", "H 1.899 -1.808 -2.356", "H 0.659 -1.261 -4.467", "H -1.997 1.890 1.640", "H -1.173 2.561 2.762", "H -1.233 4.965 0.226", "H -2.055 3.355 -0.821", "H 0.710 0.986 -0.389", "H -0.996 -1.944 0.004", "H -1.986 3.899 1.089", "H 1.922 -0.656 -0.568", "H -1.612 -0.151 0.505", "H 1.930 0.539 -3.249", "H -1.204 -1.440 -1.969"], "saddle 3": ["O -1.052 0.165 0.492", "Ge 0.704 -0.036 1.111", "Ge 1.220 -2.423 1.250", "Ge 1.173 1.669 2.793", "Ge -1.515 -0.960 3.675", "O 2.025 -1.282 -2.362", "O -0.878 1.585 -3.265", "P -0.765 2.511 -2.100", "O -1.186 3.952 -2.593", "O 0.674 2.656 -1.525", "O -1.740 2.177 -0.922", "O -1.787 -1.755 -1.258", "O 1.560 0.616 -0.400", "O -0.430 -0.925 -3.220", "H 0.532 -1.074 -2.959", "H 1.614 -2.777 2.693", "H 2.388 -2.752 0.297", "H -0.025 -3.223 0.831", "H 1.444 0.995 4.147", "H 2.412 2.481 2.359", "H -0.045 2.602 2.900", "H -0.476 -1.561 4.727", "H -2.279 -0.043 4.738", "H -2.541 -2.183 3.773", "H 2.195 -2.149 -1.956", "H 2.758 -1.131 -2.980", "H -1.543 -1.082 -0.568", "H -1.138 4.658 -1.925", "H 1.063 1.798 -1.044", "H -1.003 -1.308 -2.437", "H -1.445 -2.598 -0.919", "H 1.746 -0.068 -1.084", "H -1.471 1.382 -0.326", "H -1.595 -0.008 1.295", "H -0.593 0.090 -3.238"], "intermediate 2": ["O -0.875 -1.352 0.446", "Ge 0.851 -1.161 1.170", "Ge 1.848 -3.399 1.208", "Ge 0.665 0.399 3.044", "Ge 2.361 -2.367 -2.783", "O -2.461 2.640 2.133", "O -1.224 0.784 -2.554", "P -1.169 1.645 -1.334", "O -1.850 3.016 -1.567", "O 0.291 1.958 -0.853", "O -1.934 0.985 -0.111", "O -1.914 4.633 0.386", "O 1.573 -0.169 -0.191", "O -0.725 -1.701 -2.140", "H 0.295 -1.875 -2.328", "H 1.743 -3.956 2.638", "H 3.321 -3.285 0.787", "H 1.069 -4.291 0.229", "H -0.627 0.071 3.809", "H 1.885 0.227 3.963", "H 0.614 1.827 2.480", "H 2.754 -2.214 -4.314", "H 3.739 -1.847 -2.189", "H 2.679 -3.916 -2.650", "H -2.330 1.965 1.435", "H -3.400 2.582 2.367", "H -2.113 4.007 1.133", "H -1.845 3.698 -0.783", "H 0.838 1.129 -0.598", "H -0.821 -1.703 -1.131", "H -1.041 5.008 0.584", "H 1.746 -0.719 -0.989", "H -1.591 0.070 0.151", "H -1.437 -1.962 0.952", "H -0.916 -0.726 -2.398"], "saddle 4": ["O -0.866 -0.039 0.524", "Ge 0.843 -0.124 1.213", "Ge 1.419 -2.465 1.620", "Ge 1.135 1.739 2.768", "Ge -2.782 0.259 3.181", "O 2.277 -1.632 -2.022", "O -0.486 1.164 -3.406", "P -0.374 2.131 -2.263", "O -0.775 3.555 -2.846", "O 1.007 2.236 -1.617", "O -1.454 1.862 -1.144", "O -1.575 -2.020 -1.144", "O 1.818 0.383 -0.307", "O -0.123 -1.316 -3.097", "H 0.813 -1.454 -2.759", "H 0.495 -2.987 2.732", "H 2.890 -2.546 2.061", "H 1.202 -3.261 0.322", "H 0.539 1.338 4.125", "H 2.639 2.030 2.908", "H 0.399 2.960 2.193", "H -2.883 1.665 3.933", "H -4.337 -0.088 3.318", "H -2.343 -0.561 4.482", "H 2.362 -2.483 -1.558", "H 3.058 -1.564 -2.596", "H -1.370 -1.314 -0.472", "H -0.713 4.289 -2.211", "H 1.426 1.286 -0.942", "H -0.754 -1.620 -2.329", "H -2.524 -1.941 -1.328", "H 2.032 -0.365 -0.929", "H -1.214 1.131 -0.479", "H -1.522 0.046 1.296", "H -0.262 -0.294 -3.225"]}, "run_times": ["search by a learned potential (OrbMol-v2) plus a model of solvation (35 atoms): 1,018 s on 32 vCPUs (Intel Xeon).", "convergence of saddles, with the descents to their ends, by B3LYP-D4 in C-PCM water, in PySCF, 6 runs (35 atoms): 1,114 to 7,705 s each on 16 vCPUs (AMD EPYC, Intel Xeon).", "relaxation of the lowest candidates by B3LYP-D4 in C-PCM water, in PySCF, 5 runs (35 atoms): 1,270 to 1,801 s each on 16 vCPUs (AMD EPYC, Intel Xeon).", "vibrations by B3LYP-D4 in C-PCM water, in PySCF, 18 runs (35 atoms): 897 to 2,719 s each on 32 vCPUs (AMD EPYC, Intel Xeon).", "def2-TZVPD single points in PySCF, in four functionals in SMD water, and in ωB97M-V also in C-PCM and a vacuum, 12 runs (35 atoms): 691 to 1,604 s each on 16 vCPUs (AMD EPYC, Intel Xeon).", "search by a learned potential (OrbMol-v2) plus a model of solvation, 3 runs (13 to 20 atoms): 31 to 636 s each on 16 vCPUs (AMD EPYC, Intel Xeon).", "relaxation of the lowest candidates by B3LYP-D4 in C-PCM water, in PySCF, 2 runs (15 to 20 atoms): 80 to 182 s each on 8 vCPUs (AMD EPYC).", "vibrations by B3LYP-D4 in C-PCM water, in PySCF, 3 runs (13 to 20 atoms): 180 to 343 s each on 16 vCPUs (AMD EPYC, Intel Xeon).", "search by a learned potential (OrbMol-v2) plus a model of solvation, 2 runs (3 to 5 atoms): 10 to 15 s each on 4 vCPUs (AMD EPYC).", "relaxation of the lowest candidates by B3LYP-D4 in C-PCM water, in PySCF, 3 runs (3 to 13 atoms): 17 to 264 s each on 4 vCPUs (AMD EPYC).", "vibrations by B3LYP-D4 in C-PCM water, in PySCF, 2 runs (3 to 5 atoms): 7 to 17 s each on 4 vCPUs (AMD EPYC).", "def2-TZVPD single points in PySCF, in four functionals in SMD water, and in ωB97M-V also in C-PCM and a vacuum, 5 runs (3 to 20 atoms): 18 to 464 s each on 4 vCPUs (AMD EPYC, Intel Xeon)."]}